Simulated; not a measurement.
{"material": "amorphous Ge₃₅Ga₁₈Te₂₆Se₂₁", "family": "selector and phase-change alloys", "design": {"base": "Ge", "second": "Te", "second_percent": 26, "third": "Ga", "third_percent": 18, "fourth": "Se", "fourth_percent": 21}, "nominal_atomic_percent": {"Ga": 18.0, "Ge": 35.0, "Se": 21.0, "Te": 26.0}, "method": "One cell of this glass, which learned potentials quenched from the melt and DFT then relaxed. One cell's values scatter about the glass's. The melts were cooled under a load, which was chosen to bring six trial glasses near their measured densities. So fast a quench leaves more disorder than a real glass has, and the composition may really crystallise or unmix. VASP then calculated the cells in r²SCAN+rVV10 at one k-point, without spin. A learned potential proposes how the ions follow a strain or a field, and directions in which it slides are pinned. That can leave one cell's modulus a fifth too high. The moduli are Voigt's averages, an upper bound. Neighbours are counted within 0.4 Å of the sum of their covalent radii but not across four-membered rings, and their means are over the atoms. The mean bond length averages each kind of bond's median. The formation energy is from the elements' crystals and molecules, with no correction. The electrons' responses are plain r²SCAN's. The spectrum is of independent electrons on a finer mesh, with the empty bands raised by HSE06's shift. Tauc's line is fitted where α is 100,000 to 400,000 per cm. The index is at 1550 nm, from that spectrum alone. The index leaves out the defects' absorption, below the Tauc gap or under 0.25 eV in r²SCAN. A nearly gapless cell's index can be a fifth from the others'.", "check_against_measurements": {"summary": "Against measurements on chalcogenide films and glasses, this method's mean error, and its root-mean-square error in a change, were: density 3% low and 4% (32 cases, and 1 with no value); Young's modulus 14% low and 20% (32 cases); index 7% high and 11% (18 cases); dielectric constant κ 4% high and 24% (8 cases, and 2 with no value); Tauc gap 22% low and 29% (27 cases). Over amorphous materials of all sorts, they were 1% high and 2% for 50 bond lengths, and 1% high and 13% for 53 coordination numbers. Between like materials the Tauc gap did no better than predicting no change. There were too few cases to judge dielectric constant κ. No formation energy or thermal conductivity was compared.", "properties": {"density": {"bar": "met", "least_change_taken_as_resolved": "10%"}, "Young's modulus": {"bar": "missed, with an error in a change of 20%, against a bar of 13% and 44% for predicting no change", "least_change_taken_as_resolved": "22%"}, "refractive index": {"bar": "missed, with an error in a change of 11%, against a bar of 3.5% and 22% for predicting no change", "least_change_taken_as_resolved": "13%"}, "mean bond length": {"bar": "missed, with an error in a change of 2.7% among films, against a bar of 2% and 22% for predicting no change", "least_change_taken_as_resolved": "4%"}, "mean coordination number": {"bar": "missed, with an error in a change of 13% (15% among films), against a bar of 10% and 69% for predicting no change", "least_change_taken_as_resolved": "17%"}}, "failed": {"Tauc gap, between like materials": "an error in a change of 29%, against a bar of 9% and 24% for predicting no change"}}, "atoms_in_the_cell": {"Ga": 18, "Ge": 35, "Se": 21, "Te": 26}, "density_g_per_cm3": 5.137, "youngs_modulus_gpa": 34.722, "mean_coordination": 3.26, "mean_bond_length_angstrom": 2.568, "formation_energy_ev_per_atom": -0.14, "bulk_modulus_gpa": 26.587, "shear_modulus_gpa": 13.538, "failures": [], "structure_from_the_learned_potential": {"cubic_cell_side_angstrom": 14.105, "positions_angstrom": {"Ga": [[6.098, 13.434, 1.911], [10.087, 13.186, 13.544], [5.467, 10.966, 4.702], [11.688, 2.137, 5.159], [0.406, 4.827, 12.068], [13.918, 0.106, 13.453], [11.132, 7.785, 0.978], [12.119, 12.651, 4.71], [1.512, 11.895, 4.301], [5.624, 5.815, 7.355], [8.763, 4.111, 3.205], [8.071, 8.0, 10.065], [12.173, 11.926, 11.725], [5.18, 12.806, 8.374], [2.055, 5.478, 13.844], [8.792, 5.492, 13.312], [3.749, 4.149, 10.764], [3.551, 10.826, 2.071]], "Ge": [[3.402, 4.7, 4.162], [0.24, 0.068, 7.714], [4.095, 0.438, 2.962], [13.975, 9.416, 8.502], [11.757, 10.777, 8.497], [7.994, 10.382, 9.544], [0.428, 11.587, 11.113], [9.624, 9.065, 13.606], [3.137, 8.242, 11.21], [10.651, 4.79, 10.329], [7.129, 1.506, 12.784], [0.604, 2.393, 8.47], [1.092, 14.015, 5.434], [1.841, 6.275, 5.892], [8.712, 10.757, 7.219], [2.168, 7.056, 1.66], [8.316, 0.145, 2.52], [7.901, 12.358, 11.13], [7.841, 7.851, 3.432], [9.37, 1.297, 5.838], [8.303, 13.25, 6.776], [5.595, 10.537, 9.106], [12.02, 6.323, 4.54], [10.921, 2.527, 9.16], [2.122, 4.207, 7.615], [1.448, 12.581, 9.092], [0.802, 9.185, 10.802], [13.09, 8.145, 12.203], [4.189, 8.534, 8.932], [9.966, 5.394, 6.443], [0.467, 2.61, 10.985], [12.275, 5.79, 11.981], [2.11, 3.032, 0.147], [0.503, 6.845, 3.625], [5.84, 3.317, 0.057]], "Se": [[11.09, 5.486, 0.013], [12.275, 12.478, 0.09], [7.459, 4.938, 1.235], [3.904, 7.478, 6.673], [4.076, 2.662, 1.758], [3.193, 10.096, 4.384], [5.979, 11.043, 2.332], [10.457, 7.936, 3.306], [2.374, 13.018, 2.142], [10.757, 9.894, 6.437], [6.019, 6.795, 9.586], [8.635, 4.074, 11.449], [7.759, 1.991, 4.042], [13.311, 8.546, 0.462], [13.276, 0.625, 4.011], [12.935, 0.98, 11.425], [0.184, 1.869, 0.904], [4.243, 6.502, 2.757], [7.883, 7.671, 12.64], [10.247, 13.365, 11.113], [3.312, 14.065, 9.141]], "Te": [[7.059, 9.207, 5.789], [13.726, 7.146, 7.269], [10.163, 6.901, 8.745], [9.334, 1.408, 0.432], [11.893, 13.332, 7.335], [9.672, 12.38, 3.73], [1.795, 12.634, 12.97], [8.73, 3.195, 7.628], [7.546, 5.671, 5.088], [1.81, 5.713, 9.868], [2.902, 1.861, 11.91], [3.06, 1.537, 5.178], [8.311, 11.271, 13.908], [10.989, 9.545, 11.414], [5.466, 13.699, 13.577], [5.809, 13.323, 5.767], [12.603, 3.565, 7.267], [4.672, 5.447, 12.905], [2.019, 10.576, 7.55], [13.452, 10.606, 3.887], [0.882, 4.238, 3.339], [7.305, 0.157, 9.078], [2.685, 9.237, 0.298], [4.69, 10.506, 11.548], [4.64, 3.459, 8.261], [11.394, 3.9, 3.137]]}}, "structure_relaxed_by_dft": {"cubic_cell_side_angstrom": 14.154, "positions_angstrom": {"Ga": [[6.118, 13.461, 1.956], [10.045, 13.211, 13.536], [5.449, 10.906, 4.719], [11.776, 2.145, 5.198], [0.404, 4.84, 12.047], [13.888, 0.117, 13.538], [11.222, 7.914, 0.899], [12.143, 12.711, 4.758], [1.534, 11.91, 4.393], [6.155, 5.709, 7.564], [8.935, 4.093, 3.109], [7.995, 8.057, 10.152], [12.171, 11.969, 11.763], [5.125, 12.83, 8.385], [2.006, 5.483, 13.874], [8.791, 5.558, 13.338], [3.724, 4.131, 10.866], [3.537, 10.811, 2.096]], "Ge": [[3.529, 4.828, 4.284], [0.234, 0.059, 7.782], [4.124, 0.413, 2.968], [14.016, 9.445, 8.435], [11.774, 10.772, 8.484], [7.969, 10.427, 9.506], [0.375, 11.601, 11.145], [9.652, 9.199, 13.655], [3.108, 8.337, 11.279], [10.629, 4.864, 10.334], [7.082, 1.512, 12.83], [0.687, 2.375, 8.537], [1.126, 14.045, 5.52], [2.059, 6.366, 5.914], [8.696, 10.775, 7.175], [2.044, 7.061, 1.666], [8.359, 0.153, 2.523], [7.838, 12.414, 11.059], [8.1, 7.963, 3.276], [9.45, 1.323, 5.857], [8.27, 13.287, 6.709], [5.532, 10.55, 9.121], [12.112, 6.439, 4.519], [10.905, 2.573, 9.213], [2.215, 4.166, 7.621], [1.42, 12.574, 9.138], [0.756, 9.199, 10.766], [13.077, 8.18, 12.128], [4.233, 8.463, 9.0], [10.185, 5.427, 6.42], [0.409, 2.596, 11.041], [12.294, 5.818, 11.988], [2.034, 3.019, 0.173], [0.532, 6.968, 3.748], [5.835, 3.277, 0.105]], "Se": [[11.101, 5.574, 14.141], [12.232, 12.511, 0.077], [7.501, 4.889, 1.205], [4.137, 7.438, 6.809], [4.072, 2.663, 1.79], [3.16, 10.048, 4.413], [5.962, 11.054, 2.341], [10.654, 8.118, 3.237], [2.392, 13.015, 2.185], [10.786, 9.952, 6.405], [5.958, 6.834, 9.898], [8.606, 4.156, 11.456], [7.862, 2.029, 4.03], [13.391, 8.636, 0.302], [13.353, 0.605, 4.074], [12.884, 1.004, 11.517], [0.112, 1.88, 0.95], [4.172, 6.611, 2.742], [7.907, 7.771, 12.737], [10.221, 13.387, 11.103], [3.265, 14.083, 9.216]], "Te": [[7.119, 9.159, 5.747], [13.86, 7.102, 7.242], [10.105, 6.972, 8.765], [9.308, 1.393, 0.38], [11.908, 13.36, 7.394], [9.718, 12.409, 3.701], [1.72, 12.681, 13.033], [8.75, 3.197, 7.615], [7.88, 5.75, 4.862], [1.841, 5.744, 9.902], [2.84, 1.851, 11.999], [3.043, 1.556, 5.143], [8.24, 11.346, 13.943], [10.963, 9.6, 11.423], [5.463, 13.726, 13.639], [5.75, 13.276, 5.765], [12.689, 3.541, 7.324], [4.65, 5.406, 13.029], [2.052, 10.622, 7.56], [13.496, 10.649, 3.972], [0.931, 4.317, 3.641], [7.292, 0.157, 9.02], [2.668, 9.241, 0.303], [4.701, 10.577, 11.607], [4.66, 3.377, 8.49], [11.551, 3.868, 3.138]]}}, "run_times": ["melt and quench on a learned NEP in LAMMPS, and an anneal on PET-MAD-S 1.6, 6 runs (100 atoms): 764 to 912 s each on 4 vCPUs (Intel Xeon).", "r²SCAN+rVV10 relaxation in VASP, 6 runs (100 atoms): 477 to 1,289 s each on 16 vCPUs (AMD EPYC, Intel Xeon).", "r²SCAN response to a field in VASP, with no result, 2 runs: 3,133 to 3,831 s each on 16 vCPUs (Intel Xeon).", "r²SCAN+rVV10 elastic constants in VASP, 6 runs (100 atoms): 600 to 1,049 s each on 16 vCPUs (AMD EPYC, Intel Xeon).", "HSE06 levels in VASP, 4 runs (100 atoms): 145 to 201 s each on 16 vCPUs (AMD EPYC, Intel Xeon).", "r²SCAN optical spectrum in VASP, 4 runs (100 atoms): 348 to 797 s each on 16 vCPUs (AMD EPYC, Intel Xeon).", "r²SCAN response to a field in VASP, 2 runs (100 atoms): 1,353 to 1,869 s each on 16 vCPUs (AMD EPYC, Intel Xeon).", "r²SCAN+rVV10 force constants in VASP, 2 runs (100 atoms): 410 to 474 s each on 16 vCPUs (AMD EPYC, Intel Xeon)."]}